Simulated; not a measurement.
{"formula": "Cs6Au2I3Cl", "space_group": "C2/m", "property": "electric field gradients and quadrupole couplings", "method": {"name": "r²SCAN+rVV10", "program": "dft", "known_error": "These runs use's own PAW data, which differ from the ground state's."}, "notes": ["The gradients are for atoms at rest. Vzz is the tensor's principal value of largest size. A coupling is the size of eQVzz/h, for the isotope's tabulated quadrupole moment Q (Stone, IAEA, INDC(NDS)-0833, 2021). A site's number counts its element's sites in the structure's order.", "Spin–orbit coupling is left out, which can move the gradients at and beside Au and I. In our tests it moved some heavy elements' by next to nothing, and Bi's in Bi₂Se₃ by over half.", "The remaining notes are on the crystal's structure and ground state.", "In our tests on compounds of Rh, Ir, Pd, Pt or Au with oxygen or a halogen, the gap in r²SCAN+rVV10 was typically 30 to 50% narrower than HSE06's, which may itself be too wide.", "With spin–orbit coupling a gap in r²SCAN+rVV10 is usually too narrow, so it needn't be nearer the real one than the gap without."], "caution": "Some of these results are doubtful; see the notes after them.", "values": {"sites": {"Cs1": {"Vzz_1e21_V_per_m2": -1.09, "asymmetry": 0.57, "isotope": "133Cs", "quadrupole_coupling_size_MHz": 0.091, "highest_NQR_line_MHz": 0.019}, "Cs2": {"Vzz_1e21_V_per_m2": -1.25, "asymmetry": 0.46, "isotope": "133Cs", "quadrupole_coupling_size_MHz": 0.104, "highest_NQR_line_MHz": 0.022}, "Au": {"Vzz_1e21_V_per_m2": -1.77, "asymmetry": 0.03, "Vzz_axis": "at 57° to its shortest bond (to Cs)", "isotope": "197Au", "quadrupole_coupling_size_MHz": 23.4, "highest_NQR_line_MHz": 11.7}, "I1": {"Vzz_1e21_V_per_m2": 2.13, "asymmetry": 0.86, "isotope": "127I", "quadrupole_coupling_size_MHz": 35.5, "highest_NQR_line_MHz": 9.6}, "I2": {"Vzz_1e21_V_per_m2": 2.23, "asymmetry": 0.41, "isotope": "127I", "quadrupole_coupling_size_MHz": 37.2, "highest_NQR_line_MHz": 10.8}, "Cl": {"Vzz_1e21_V_per_m2": -0.27, "asymmetry": 0.26, "isotope": "35Cl", "quadrupole_coupling_size_MHz": 0.539, "highest_NQR_line_MHz": 0.273}}}, "structure": {"cell": {"a": 9.026, "b": 15.628, "c": 9.007, "beta": 109.5}, "sites": [["Cs", "4i", 0.2509, 0, 0.2289], ["Cs", "8j", 0.2379, 0.3371, 0.2256], ["Au", "4g", 0, 0.1658, 0], ["I", "2c", 0, 0, 0.5], ["I", "4h", 0, 0.3297, 0.5], ["Cl", "2b", 0, 0.5, 0]], "relaxed_in": "r²SCAN+rVV10", "starting_structure": "a calculated one from the Alexandria database"}, "ground_state": {"method": "r²SCAN+rVV10", "program": "dft", "energy_above_hull_meV_per_atom": 71, "magnetic_order": "none"}, "notes_on_the_results": {"notes": ["By Löwdin's projections in the DFT code, Au's d orbitals hold 9.84 electrons, and dxy + dx²−y² − (dxz + dyz)/2 − dz² is −0.01, with z along the axis of Vzz. These counts move charge from anions to cations, so they compare only between sites with like neighbours, and to about 0.03 electron. A positive imbalance makes Vzz more positive, but uneven p orbitals, which aren't counted, often outweigh it.", "The gradient at Au is less sure than the known error says. Those of linear gold(I) were 11 to 38% too small, and those of square-planar gold(III) up to 1.9 mm/s off, most of all where the measured one is near zero.", "Where the asymmetry is near 1, Vzz's sign and axis say little."]}, "run_times": {"this_property": ["r²SCAN+rVV10 single point with electric field gradients (12 atoms, 4×4×4 k-mesh): 55 s on 4 vCPUs (Intel Xeon).", "r²SCAN+rVV10 single point (12 atoms, 4×4×4 k-mesh): 33 s on 16 vCPUs (Intel Xeon).", "Together these used 12 vCPU-minutes."]}}